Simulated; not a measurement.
{"formula": "CaFe3(CO3)4", "space_group": "R3", "property": "refractive index and optical absorption", "method": {"name": "r²SCAN+U by independent particles, moved to HSE06's gap, without excitons, local fields, phonons or spin–orbit coupling", "program": "dft", "known_error": "We have no test on magnets, and in our tests on 54 other crystals with direct gaps over 1.2 eV, it missed the refractive index measured below the gap by 3% on average."}, "notes": ["In a magnet one shift for all transitions is crude, and those within an ion's own shell, which colour many such crystals, are missing.", "The onsets share the error of HSE06's gap. In our tests on 44 magnetic insulators of 3d metals, HSE06 missed the measured gap, mostly an edge of absorption, by 0.7 eV on average, and was usually too wide.", "The remaining notes are on the crystal's structure and ground state.", "In our tests on oxides, the gap in r²SCAN with a U missed measured ones by 0.5 eV on average, and was about as often too wide as too narrow.", "r²SCAN+U can choose the wrong magnetic order, or give one to a crystal that really has none.", "With a U, an order of the d orbitals can distort a crystal far more than it really does."], "caution": "Some of these results are doubtful; see the notes after them.", "structure": {"cell": {"a": 9.598, "c": 7.982}, "sites": [["Ca", "3a", 0, 0, 0], ["Fe", "9b", 0.0066, 0.5422, 0.0175], ["C", "3a", 0, 0, 0.519], ["C", "9b", 0.1264, 0.3337, 0.8533], ["O", "9b", 0.0151, 0.6, 0.5403], ["O", "9b", 0.1288, 0.4531, 0.4991], ["O", "9b", 0.1346, 0.1331, 0.5192], ["O", "9b", 0.1405, 0.4733, 0.8568]], "relaxed_in": "r²SCAN+U (U = 2.5 eV on Fe)", "starting_structure": "a calculated one from the Alexandria database"}, "values": {"refractive_index_at_long_wavelengths": 1.75, "electronic_permittivity": 3.07, "refractive_index_at_589_nm": 1.78, "refractive_index_at_589_nm_by_polarisation": {"across c": 1.85, "along c": 1.63}, "birefringence_at_long_wavelengths": 0.206, "birefringence_at_589_nm": 0.221, "abbe_number": 41, "onset_of_direct_absorption_at_1_per_μm_eV": 3.85, "onset_above_band_gap_eV": 0.05, "onset_of_direct_absorption_at_10_per_μm_eV": 6.17, "direct_absorption_at_589_nm_per_μm": 0, "efficiency_of_an_ideal_solar_cell_0.5_μm_thick_by_direct_absorption_percent": 0.2}, "ground_state": {"method": "r²SCAN+U", "program": "dft", "energy_above_hull_meV_per_atom": 18, "magnetic_order": "antiferromagnetic"}, "notes_on_the_results": {"notes": ["Every transition is moved up by 0.65 eV, which makes the least direct gap 3.81 eV, as in HSE06. That is also its band gap, to within 0.02 eV.", "The transition across r²SCAN+U's least direct gap is weak: its Kane energy 2|p|²/m is 0.02 eV, as a mean over polarisations (0.03 across c and 0.00 along c). No transition at that point up to 3.0 eV higher has a mean Kane energy of 1 eV.", "Some polarisation reaches 1 per μm at 3.82 eV, and at 3.99 eV all of them do, a spread of 0.17 eV. By axis, it is first reached at 3.84 eV across c and 3.97 eV along c.", "Up to 11 eV, the mean ε₂, smoothed, has a peak of 3.1 at 8.7 eV.", "The order of its spins splits polarisations that the given structure makes alike, so the spread of the onsets is unsure, and the birefringence may owe something to that order.", "The remaining notes are on the crystal's structure and ground state.", "The crystal's relaxation began in space group R32 with 20 atoms in the primitive cell, and didn't keep that symmetry."]}, "run_times": {"this_property": ["HSE06 single point with band energies (40 atoms, 12 k-points, bands at 8 k-points, spin-polarised): 4.6 min on 16 vCPUs (AMD EPYC).", "r²SCAN+U single point with independent-particle optics, 2 runs (40 atoms, 88 k-points, spin-polarised): 4.0 min (1 k-point for the optics, 98 empty bands) and 46 min (141 empty bands) on 16 vCPUs (AMD EPYC).", "Together these used 14 vCPU-hours."]}}